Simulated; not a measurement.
{"formula": "Pd4Se", "space_group": "P-42_1c", "property": "surface energy and work function", "of": {"face": "(1 0 0)", "terminations": ["Pd, with Pd at 0.54 Å and Pd at 0.73 Å beneath it as cut", "Se, with Pd at 0.68 Å beneath it as cut"]}, "method": {"name": "r²SCAN on a slab", "program": "dft", "known_error": "In our r²SCAN tests, work functions were 0.2 eV too low on average and up to 0.7 (37 faces of 16 crystals), and five elements' mean surface energies within 21% of measurement; compounds' are untested."}, "notes": ["The surface stress is rough: in our test on one face of a metal, it went from 0.8 to 1.9 N/m with the mesh and the thickness.", "The cut breaks 30.0 Pd–Pd (2.80 to 3.14 Å) and 13.3 Pd–Se (2.47 to 2.51 Å) bonds per nm², for the two new faces together.", "The slab's two sides differ, so its energy and stress are their means, and any pair of numbers is in the order of the terminations.", "The slab is bare and stoichiometric. A learned potential (PET-OMat) chose its cut and starting positions, from which r²SCAN relaxed it, with its middle held. A reconstruction may have been missed, and no other thickness was tried."], "structure": {"cell": {"a": 5.273, "c": 5.689}, "sites": [["Pd", "8e", 0.1296, 0.2681, 0.3441], ["Se", "2a", 0, 0, 0]], "relaxed_in": "r²SCAN", "starting_structure": "a calculated one from the Materials Project", "slab": {"atoms": 30, "thickness_A": 15.8, "surface_cell": {"a": 5.27, "b": 5.69, "gamma": 90.0}}}, "values": {"mean_surface_energy_J_per_m2": 1.19, "work_function_eV": [4.78, 5.11], "mean_tensile_surface_stress_averaged_over_directions_N_per_m": 1.4, "outer_atoms_move_out_from_slab_middle_A": [{"Pd": -0.13}, {"Se": -0.02}]}, "ground_state": {"method": "r²SCAN", "program": "dft", "energy_above_hull_meV_per_atom": 0, "magnetic_order": "none"}, "notes_on_the_results": {"notes": ["Another cut of this face gives 1.2 J/m²."]}, "run_times": {"this_property": ["The learned potential PET-OMat, screening and relaxations of candidate slabs, 4 runs (at most 112 atoms): from 36 s (1 face) to 6.7 min (13 faces) on 16 vCPUs (AMD EPYC), summing to 9.6 min.", "r²SCAN relaxation in a fixed cell, 5 runs (cell with vacuum): from 7.4 min (30 atoms, 49 k-points, 4 steps) to 25 min (50 atoms, 28 k-points, 5 steps) on 16 vCPUs, summing to 68 min.", "r²SCAN single point, 10 runs: from 28 s (10 atoms, 1,452 k-points) to 8.4 min (60 atoms, 49 k-points, cell with vacuum) on 16 vCPUs, summing to 30 min.", "Together these used 29 vCPU-hours.", "These runs were for 5 cuts of its faces together."]}}